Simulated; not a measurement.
{"material": "amorphous Al₂SiO₅", "defect": "Cu in place of Al", "method": "These results are calculated by density functional theory, in the hybrid HSE06 unless a key names another functional. The film is modelled by 6 periodic cells, with no surface, which were chosen from 8 for a low energy, a wide gap and few dangling bonds. First the learned potential PET-MAD-S 1.6 quenched them from the melt at about 70 K/ps, with springs to keep hot anions from pairing. r²SCAN then aged each by keeping whichever of over 100 local disturbances lowered it, and r²SCAN+rVV10 relaxed it to zero stress. Plain r²SCAN then relaxed its atoms once more. Each site is a random Al atom of a cell. The film only relaxes about the defect, and isn't melted or annealed with it, so an impurity that was there during growth may be bonded otherwise. Our plane-wave PAW DFT code relaxed each charge at fixed volume and spin, first in r²SCAN (500 eV) from distorted starts and from the neighbouring charges' structures, and then in HSE06 (450 eV) from the best of those, at the k-point (¼, ¼, ¼), with Γ too for the band edges. Spin–orbit coupling and zero-point motion are left out. Charged cells have Kumagai and Oba's correction, and vertical levels that of Gake et al., both in our own code, with the film's dielectric constants from perturbation theory in r²SCAN, at Γ in one to three of its cells.", "known_error": "In our tests, mostly on vacancies, H and main-group guests in oxides and nitrides, a site's thermodynamic level in HSE06 moved by 0.05 eV in VASP at the same structures (root mean square), by 0.2 in a cell four times as large, and by 0.2 with 60% more starts, which moved a mean of six sites by 0.1. Most hardly moved, and a few by 1 eV or more. Those starts moved HSE06's vertical levels by 0.4 eV, and formation energies in both HSE06 and r²SCAN by 0.2, apart from two sites in Si₃N₄. Where we compared them, HSE06's gaps of such cells lay from about 1.5 eV under measured ones (SiO₂ and AlN) to about 1 over (Nb₂O₅), so whether a level near an edge is in a real film's gap isn't settled.", "check_against_measurements": "In HSE06, eleven vertical levels in amorphous oxides were 0.9 eV from measured absorption, photoemission and detrapping energies (root mean square), which misses our bar of 0.6, though an absorption also has the attraction that these leave out. The error in a change was 1.2 eV, against 2.1 for predicting none. HSE06's thermodynamic levels in two silicate glasses failed against redox potentials in melts: under 80% of pairs were in order, and changes were worse than predicting none. A melt compensates each charge and these cells don't, and the errors follow the defect's charge, by about 1 eV for each unit.", "warnings": ["Some of these results are doubtful; see the notes after them."], "definitions": "A level is the Fermi level at which two relaxed charges are equal in energy, whatever barrier lies between them. A vertical level keeps the atoms of its first charge, and has no attraction between electron and hole. Each method's edges are its own highest filled and lowest empty levels of the same cell with nothing added. They can be tail states, and they and the film's own traps can lie on the miscoordinated atoms that a fast quench leaves. U is the level at which a charge gains an electron less that at which it loses one. It is given only at sites where every carrier is on or beside the defect, and the spin on the Cu changes in both steps with no bond between anions made or broken, so its mean needn't be the difference of the mean levels. A carrier counts as spread if under about half of it lies in a sphere of 15 atoms' volume. So small a cell can't hold a shallow, hydrogen-like state. A state with no unpaired electron is spin-restricted. Each method has its own state of each charge, which is the lowest that it found, except that one with a spread carrier has to be 0.7 eV lower to count, and one with a carrier trapped elsewhere 0.5 eV. Charges that weren't tried can be lower, as the film itself can trap further carriers. A bond is any contact within 0.45 Å of the covalent radii's sum that no third atom bridges at over 80°. Formation energies have the Fermi level at the method's own valence edge, and exchange atoms with fcc Cu and fcc Al. They leave out what the glass itself gained, where undoing the defect shows a gain. If the Cu held all the change, its formal valence would be the charge plus 3. An atom's spin or share is that in its Voronoi cell.", "charges_tried": ["+1", "0", "−1", "−2"], "site": "4 of 6", "place_angstrom": [6.81, 1.08, 1.18], "bonds_of_the_Al_that_was_there_in_r2scan": "O at 1.72, O at 1.78, O at 1.81, O at 1.88 Å", "the_host_cells_atoms_by_number_of_bonds_in_r2scan": {"Al": {"4": 18, "5": 10}, "O": {"2": 32, "3": 38}, "Si": {"4": 14}}, "structure_before_relaxing_made_from_the_r2scan_host": {"lattice_angstrom": [[10.926, -0.213, -0.21], [-0.213, 11.129, -0.059], [-0.21, -0.06, 11.373]], "positions_angstrom": {"Al1": [10.0, 1.47, 10.23], "Al2": [3.69, 10.87, 7.32], "Al3": [9.95, 1.62, 2.02], "Al4": [9.82, 5.96, 1.42], "Al5": [5.88, 5.99, 9.34], "Al6": [1.77, 3.12, 2.97], "Al7": [2.98, 7.51, 5.76], "Al8": [1.18, 3.18, 8.48], "Al9": [6.6, 6.09, 1.2], "Al10": [0.77, 9.32, 4.86], "Al11": [3.62, 2.87, 5.67], "Al12": [2.98, 0.71, 4.6], "Al13": [1.22, 1.07, 0.78], "Al14": [10.4, 7.32, 9.22], "Al15": [5.35, 3.77, 0.96], "Al16": [4.93, 5.33, 3.99], "Al17": [-0.33, 4.64, 10.4], "Al18": [8.68, 5.69, 7.91], "Al19": [7.74, 8.17, 2.34], "Al20": [1.74, 6.27, 3.67], "Al21": [2.37, 0.58, 9.77], "Al22": [8.44, 3.48, 0.31], "Al23": [7.26, 8.4, 8.08], "Al24": [7.61, 3.24, 8.7], "Al25": [5.52, 8.25, 11.41], "Al26": [3.51, 3.66, 9.93], "Al27": [5.66, 2.2, 3.63], "O28": [5.34, 9.38, 4.23], "O29": [8.39, 2.62, 10.13], "O30": [2.82, 9.08, 6.75], "O31": [9.15, 1.38, 6.06], "O32": [2.52, 2.31, 9.28], "O33": [1.54, 7.72, 4.74], "O34": [0.38, 2.98, 6.96], "O35": [2.25, 2.08, 1.72], "O36": [2.45, 2.41, 4.42], "O37": [8.39, 6.2, 6.28], "O38": [10.24, 5.56, 8.85], "O39": [7.21, 1.9, 4.26], "O40": [5.42, 5.12, 2.27], "O41": [2.62, 6.77, 0.73], "O42": [5.22, 10.34, 6.67], "O43": [9.47, 3.7, 5.05], "O44": [3.12, 6.6, 7.2], "O45": [8.81, 3.63, 7.47], "O46": [6.91, 8.36, 6.22], "O47": [1.99, 10.75, 8.23], "O48": [2.98, 0.13, 0.08], "O49": [5.92, 7.44, 8.49], "O50": [1.88, 10.49, 4.3], "O51": [1.28, 4.69, 0.01], "O52": [6.09, 6.08, 5.01], "O53": [2.08, 4.69, 8.91], "O54": [3.59, 1.15, 6.25], "O55": [0.25, 9.55, 6.5], "O56": [8.29, 6.78, 1.36], "O57": [5.67, 6.51, 10.99], "O58": [0.54, 6.9, 2.2], "O59": [9.47, 4.91, 2.76], "O60": [1.68, 9.13, 0.89], "O61": [0.85, 8.37, 8.78], "O62": [3.99, 8.98, 11.11], "O63": [0.04, 0.26, 2.01], "O64": [6.2, 10.88, 2.12], "O65": [6.89, 9.19, 10.92], "O66": [9.0, 0.02, 10.45], "O67": [-0.01, 2.99, 3.23], "O68": [3.73, 9.89, 2.17], "O69": [4.34, 0.44, 9.05], "O70": [3.47, 6.31, 4.38], "O71": [5.65, 2.29, 1.85], "O72": [9.34, 0.54, 3.49], "O73": [4.63, 0.71, 3.82], "O74": [8.29, 2.04, 1.42], "O75": [6.45, 0.58, 10.73], "O76": [9.64, 4.75, 0.12], "O77": [10.66, 2.08, 0.48], "O78": [7.29, 4.99, 8.88], "O79": [7.94, 7.64, 3.97], "O80": [6.95, 4.37, 0.49], "O81": [-0.22, 7.35, 11.19], "O82": [8.76, 7.52, 8.55], "O83": [-0.18, 3.1, 9.56], "O84": [0.68, 0.74, 10.4], "O85": [4.88, 2.62, 10.56], "O86": [8.56, 9.61, 1.85], "O87": [3.31, 4.0, 6.83], "O88": [7.45, 10.6, 5.13], "O89": [3.81, 4.4, 0.23], "O90": [4.84, 3.52, 4.49], "O91": [6.32, 2.11, 8.43], "O92": [10.36, 9.16, 3.6], "O93": [4.47, 4.92, 8.95], "O94": [2.35, 4.79, 2.47], "O95": [0.8, 5.05, 4.48], "O96": [7.27, 10.08, 8.53], "O97": [6.11, 7.85, 1.74], "Si98": [10.36, 4.15, 3.81], "Si99": [7.41, 10.44, 10.08], "Si100": [6.18, 9.73, 5.6], "Si101": [4.96, 10.42, 3.03], "Si102": [5.49, 1.43, 9.61], "Si103": [7.39, 6.96, 5.29], "Si104": [1.37, 9.35, 7.61], "Si105": [8.31, 0.87, 4.78], "Si106": [9.75, 2.86, 6.38], "Si107": [3.23, 5.19, 7.86], "Si108": [9.76, 10.24, 2.66], "Si109": [2.5, 5.15, 0.87], "Si110": [3.16, 9.81, 0.66], "Si111": [1.21, 7.61, 0.85], "Cu112": [6.81, 1.08, 1.18]}}, "gap_in_hse06_ev": 5.76, "gap_in_r2scan_ev": 4.61, "levels": [{"charges": "+1/0", "above_valence_edge_in_hse06_ev": 0.48, "below_conduction_edge_in_hse06_ev": 5.28, "above_valence_edge_in_r2scan_ev": -0.07, "notes_on_hse06": ["Here a carrier lies mainly on the film's atoms beyond the defect's first neighbours at charge +1 and 0, in a trap that the film has anyway or that the defect made."]}, {"charges": "0/−1", "above_valence_edge_in_hse06_ev": 0.96, "below_conduction_edge_in_hse06_ev": 4.8, "above_valence_edge_in_r2scan_ev": 0.07, "notes_on_hse06": ["Here a carrier lies mainly on the film's atoms beyond the defect's first neighbours at charge 0, in a trap that the film has anyway or that the defect made."]}, {"charges": "−1/−2", "above_valence_edge_in_hse06_ev": 3.84, "below_conduction_edge_in_hse06_ev": 1.91, "above_valence_edge_in_r2scan_ev": 2.92}], "vertical_levels": [{"from_charge": "−1", "to_charge": "−2", "above_valence_edge_in_hse06_ev": 5.18, "below_conduction_edge_in_hse06_ev": 0.58}, {"from_charge": "−2", "to_charge": "−1", "above_valence_edge_in_hse06_ev": 2.25, "below_conduction_edge_in_hse06_ev": 3.51}], "states_in_hse06": [{"charge": "+1", "unpaired_electrons": 1, "carriers": "some trapped elsewhere in the film", "lowest_of_the_charges_tried_at_fermi_levels": "below 0.48 eV", "formation_energy_in_r2scan_ev": 7.64, "correction_included_in_hse06_ev": 0.55, "bonds_of_the_added_Cu": "O at 1.81, O at 1.88, O at 1.97, O at 2.38 Å", "atoms_with_most_spin": [{"atom": "O49", "spin": 0.84, "from_the_added_atom_angstrom": 6.2, "bonds": "Al at 1.82, Al at 1.83 Å"}, {"atom": "Cu112", "spin": 0.79}, {"atom": "O35", "spin": -0.76, "from_the_added_atom_angstrom": 5.2, "bonds": "Al at 1.82, Al at 1.84 Å"}, {"atom": "O77", "spin": -0.21, "from_the_added_atom_angstrom": 4.1, "bonds": "Al at 1.78, Al at 1.82, Al at 1.89 Å"}], "trapped_pairs": [{"what": "a pair of holes", "mainly_on": [{"atom": "O35", "share": 0.69, "from_the_added_atom_angstrom": 5.2, "bonds": "Al at 1.82, Al at 1.84 Å"}, {"atom": "O77", "share": 0.19, "from_the_added_atom_angstrom": 4.1, "bonds": "Al at 1.78, Al at 1.82, Al at 1.89 Å"}]}], "other_minima": [{"uncorrected_energy_over_this_in_hse06_ev": 0.0, "unpaired_electrons": 3}, {"uncorrected_energy_over_this_in_hse06_ev": 0.26, "unpaired_electrons": 1}, {"uncorrected_energy_over_this_in_hse06_ev": 0.28, "unpaired_electrons": 3}, {"uncorrected_energy_over_this_in_hse06_ev": 0.71, "unpaired_electrons": 1}, {"uncorrected_energy_over_this_in_hse06_ev": 0.71, "unpaired_electrons": 3}], "unpaired_electrons_tried_in_either_method": [1, 3], "starts": {"HSE06": 8, "r²SCAN": 19}, "largest_force_ev_per_angstrom": 0.032, "relaxed_positions_of_atoms_that_moved_over_0.15_angstrom": {"Al6": [1.67, 3.36, 3.13], "Al13": [1.18, 0.9, 0.74], "Al23": [7.47, 8.49, 8.06], "Al25": [5.56, 8.4, 11.44], "O35": [1.94, 2.26, 1.67], "O43": [9.54, 3.86, 5.1], "O44": [3.31, 6.58, 7.16], "O48": [2.91, 0.21, 0.21], "O57": [5.67, 6.66, 10.92], "O59": [9.58, 5.13, 2.83], "O62": [4.02, 9.14, 11.16], "O64": [6.03, 10.65, 2.04], "O65": [6.92, 9.13, 10.63], "O68": [3.56, 9.83, 2.28], "O74": [8.39, 2.26, 1.45], "O75": [6.49, 0.51, 10.48], "O80": [6.88, 4.46, 0.36], "O95": [0.98, 4.86, 4.3], "O96": [7.52, 10.16, 8.4], "Cu112": [6.96, 1.04, 1.42]}}, {"charge": "0", "unpaired_electrons": 2, "carriers": "some trapped elsewhere in the film", "lowest_of_the_charges_tried_at_fermi_levels": "above 0.48 eV and below 0.96 eV", "formation_energy_in_r2scan_ev": 7.56, "bonds_of_the_added_Cu": "O at 1.81, O at 1.89, O at 1.98, O at 2.29 Å", "atoms_with_most_spin": [{"atom": "Cu112", "spin": 0.79}, {"atom": "O35", "spin": 0.75, "from_the_added_atom_angstrom": 5.2, "bonds": "Al at 1.82, Al at 1.84 Å"}, {"atom": "O77", "spin": 0.22, "from_the_added_atom_angstrom": 4.1, "bonds": "Al at 1.78, Al at 1.82, Al at 1.89 Å"}], "other_minima": [{"uncorrected_energy_over_this_in_hse06_ev": 1.02, "unpaired_electrons": 0, "carriers": "on or beside the defect"}], "unpaired_electrons_tried_in_either_method": [0, 2], "starts": {"HSE06": 2, "r²SCAN": 19}, "largest_force_ev_per_angstrom": 0.034, "relaxed_positions_of_atoms_that_moved_over_0.15_angstrom": {"Al6": [1.68, 3.35, 3.13], "Al13": [1.19, 0.89, 0.73], "O35": [1.94, 2.25, 1.68], "O43": [9.56, 3.85, 5.12], "O59": [9.58, 5.11, 2.83], "O64": [6.07, 10.66, 2.1], "O68": [3.58, 9.86, 2.27], "O74": [8.41, 2.23, 1.45], "O75": [6.5, 0.51, 10.52], "O95": [0.98, 4.85, 4.29], "O96": [7.42, 10.07, 8.46], "Cu112": [6.96, 1.03, 1.38]}}, {"charge": "−1", "unpaired_electrons": 1, "carriers": "on or beside the defect", "lowest_of_the_charges_tried_at_fermi_levels": "above 0.96 eV and below 3.84 eV", "formation_energy_in_r2scan_ev": 7.64, "correction_included_in_hse06_ev": 0.2, "bonds_of_the_added_Cu": "O at 1.81, O at 1.87, O at 1.96, O at 2.39 Å", "atoms_with_most_spin": [{"atom": "Cu112", "spin": 0.78}], "unpaired_electrons_tried_in_either_method": [1], "starts": {"HSE06": 2, "r²SCAN": 13}, "largest_force_ev_per_angstrom": 0.02, "relaxed_positions_of_atoms_that_moved_over_0.15_angstrom": {"O64": [6.06, 10.66, 2.09], "O68": [3.57, 9.86, 2.25], "O74": [8.4, 2.26, 1.51], "O75": [6.49, 0.5, 10.49], "Cu112": [6.99, 1.03, 1.44]}}, {"charge": "−2", "unpaired_electrons": 0, "carriers": "on or beside the defect", "lowest_of_the_charges_tried_at_fermi_levels": "above 3.84 eV", "formation_energy_in_r2scan_ev": 10.55, "correction_included_in_hse06_ev": 0.93, "bonds_of_the_added_Cu": "O at 1.95, O at 1.97, O at 2.31 Å", "unpaired_electrons_tried_in_either_method": [0, 2], "starts": {"HSE06": 1, "r²SCAN": 14}, "largest_force_ev_per_angstrom": 0.038, "relaxed_positions_of_atoms_that_moved_over_0.15_angstrom": {"Al4": [9.71, 6.02, 1.55], "Al19": [7.55, 8.42, 2.3], "O28": [5.1, 9.27, 4.47], "O42": [5.22, 10.31, 6.85], "O59": [9.49, 5.03, 2.93], "O64": [6.44, 10.3, 2.47], "O69": [4.24, 0.54, 9.02], "O71": [5.49, 2.35, 1.97], "O73": [4.76, 0.61, 3.86], "O74": [8.4, 2.33, 1.65], "O75": [6.45, 0.48, 10.42], "O79": [7.8, 7.8, 3.94], "O86": [8.77, 9.52, 1.72], "O96": [7.44, 10.02, 8.46], "Si101": [5.01, 10.25, 3.15], "Cu112": [7.16, 0.8, 1.59]}}], "notes_on_the_results": {"warnings": ["HSE06 often shares a hole between two O in silica, as at five of our six sites of Al there, where spin resonance finds it on one."]}}